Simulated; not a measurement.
{"formula": "Tl2WO4", "space_group": "P-3m1", "property": "Bader charges", "method": {"name": "r²SCAN, with Bader's analysis of the density", "program": "our DFT code", "known_error": "In our tests on over 100 crystals, our DFT code's and VASP's mean charges of an element differed by 0.01 e in the median, and by about 0.3 e at most, in perchlorates, where our DFT code's match a calculation with all the electrons."}, "notes": ["Sites are numbered by element in the order of the structure's list, and are given only where an element's atoms differ by 0.05 e or more.", "A Bader charge is not an oxidation state: in a salt it's usually smaller, and in an alloy it also counts how the atoms share the space.", "Our own script averages the atoms' charges, and gives any maximum of the density on a bond between two like atoms of a non-metal or metalloid to those atoms.", "The values leave out spin–orbit coupling.", "The remaining notes are on the crystal's structure and ground state.", "A real form can lie above another if it is made at high pressure or temperature. DFT can also misrank two forms, as r²SCAN puts rutile above anatase, and hcp Co above bcc.", "In a wide-gap oxide of Ti, V, Nb, Ta, Mo or W, the gap in r²SCAN is typically 0 to 15% below the measured edge of absorption, by our tests.", "With spin–orbit coupling a gap in r²SCAN is usually too narrow, so it needn't be nearer the real one than the gap without."], "caution": "The crystal's structure or ground state is in some doubt; see the notes after the results.", "structure": {"cell": {"a": 6.226, "c": 8.34}, "sites": [["Tl", "1a", 0, 0, 0], ["Tl", "1b", 0, 0, 0.5], ["Tl", "2d", "1/3", "2/3", 0.1805], ["W", "2d", "1/3", "2/3", 0.6826], ["O", "2d", "1/3", "2/3", 0.4683], ["O", "6i", 0.1786, 0.8214, 0.7566]], "relaxed_in": "r²SCAN", "starting_structure": "a calculated one from the Materials Project"}, "values": {"mean_charges_e": {"Tl": 0.82, "W": 2.88, "O": -1.13}, "charges_of_unlike_sites_e": {"Tl1": 0.83, "Tl2": 0.85, "Tl3": 0.8}, "mean_basin_volumes_Å3": {"Tl": 29.8, "W": 11.6, "O": 17.2}}, "ground_state": {"method": "r²SCAN", "program": "our DFT code", "energy_above_hull_meV_per_atom": 10, "magnetic_order": "none"}, "notes_on_the_results": {"notes": ["The remaining notes are on the crystal's structure and ground state.", "The crystal lies 10 meV per atom above another structure of this formula, one built by analogy with a form of Tl₂MoO₄, in space group C2."]}, "run_times": {"this_property": ["Our DFT code, r²SCAN single point with Bader charges (14 atoms, 144 k-points): 15 s on 4 vCPUs (AMD EPYC)."]}}